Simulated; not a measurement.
{"formula": "Ba6PtAu5", "space_group": "Cmmm", "property": "Bader charges", "method": {"name": "r²SCAN, with Bader's analysis of the density", "program": "our DFT code", "known_error": "In our tests on over 100 crystals, our DFT code's and VASP's mean charges of an element differed by 0.01 e in the median, and by about 0.3 e at most, in perchlorates, where our DFT code's match a calculation with all the electrons."}, "notes": ["A Bader charge is not an oxidation state: in a salt it's usually smaller, and in an alloy it also counts how the atoms share the space.", "Our own script averages the atoms' charges, and gives any maximum of the density on a bond between two like atoms of a non-metal or metalloid to those atoms.", "Electrons between the atoms, as in an electride, count as an atom's unless the density has a maximum there.", "The values leave out spin–orbit coupling."], "values": {"mean_charges_e": {"Ba": 1.23, "Pt": -1.52, "Au": -1.18}, "mean_basin_volumes_Å3": {"Ba": 26.8, "Pt": 35.6, "Au": 35.1}}, "structure": {"cell": {"a": 5.594, "b": 16.784, "c": 7.916}, "sites": [["Ba", "4k", 0, 0, 0.2406], ["Ba", "8n", 0, 0.3376, 0.2471], ["Pt", "2b", 0.5, 0, 0], ["Au", "2c", 0.5, 0, 0.5], ["Au", "4i", 0, 0.1714, 0], ["Au", "4j", 0, 0.1665, 0.5]], "relaxed_in": "r²SCAN", "starting_structure": "a calculated one from the Alexandria database"}, "ground_state": {"method": "r²SCAN", "program": "our DFT code", "energy_above_hull_meV_per_atom": 32, "magnetic_order": "none"}, "run_times": {"this_property": ["Our DFT code, r²SCAN single point with Bader charges (12 atoms, 300 k-points): 17 s on 16 vCPUs (AMD EPYC)."]}}